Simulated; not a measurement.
{"formula": "Sn4AsTeSe2", "space_group": "P2/m", "property": "Bader charges", "method": {"name": "r²SCAN+rVV10, with Bader's analysis of the density", "program": "our DFT code", "known_error": "In our tests on over 100 crystals, our DFT code's and VASP's mean charges of an element differed by 0.01 e in the median, and by about 0.3 e at most, in perchlorates, where our DFT code's match a calculation with all the electrons."}, "notes": ["A Bader charge is not an oxidation state: in a salt it's usually smaller, and in an alloy it also counts how the atoms share the space.", "Our own script averages the atoms' charges, and gives any maximum of the density on a bond between two like atoms of a non-metal or metalloid to those atoms.", "Electrons between the atoms, as in an electride, count as an atom's unless the density has a maximum there.", "The values leave out spin–orbit coupling."], "structure": {"cell": {"a": 7.322, "b": 4.22, "c": 7.391, "beta": 109.38}, "sites": [["Sn", "2m", 0.2552, 0, 0.766], ["Sn", "2n", 0.2444, 0.5, 0.2348], ["As", "1a", 0, 0, 0], ["Te", "1f", 0, 0.5, 0.5], ["Se", "1e", 0.5, 0.5, 0], ["Se", "1g", 0.5, 0, 0.5]], "relaxed_in": "r²SCAN+rVV10", "starting_structure": "a calculated one from the Alexandria database"}, "values": {"mean_charges_e": {"Sn": 0.81, "As": -0.85, "Te": -0.65, "Se": -0.86}, "mean_basin_volumes_Å3": {"Sn": 23.5, "As": 28.4, "Te": 34.1, "Se": 29.5}}, "ground_state": {"method": "r²SCAN+rVV10", "program": "our DFT code", "energy_above_hull_meV_per_atom": 68, "magnetic_order": "none"}, "run_times": {"this_property": ["Our DFT code, r²SCAN+rVV10 single point with Bader charges (8 atoms, 384 k-points): 18 s on 16 vCPUs (AMD EPYC)."]}}